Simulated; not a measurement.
{"formula": "Co7Sb2O12", "space_group": "C2", "property": "band gap", "method": {"name": "HSE06, without phonons or spin–orbit coupling, but for the values that name the coupling", "program": "dft", "known_error": "In our tests on 44 magnetic insulators of 3d metals, HSE06 missed the measured gap, mostly an edge of absorption, by 0.7 eV on average, and was usually too wide."}, "notes": ["The least direct gap is taken within one spin.", "That is with the moments along c, and is only an estimate, since a magnet's band edges may be other states in the two methods.", "The remaining notes are on the crystal's structure and ground state.", "r²SCAN+U can choose the wrong magnetic order, or give one to a crystal that really has none."], "values": {"band_gap_eV": 2.14, "gap_type": "between opposite spins", "valence_top_at": "Γ", "conduction_bottom_at": "Γ", "least_direct_gap_eV": 2.15, "least_direct_gap_at": "Γ", "band_gap_with_spin_orbit_eV": 2.14, "sizes_of_the_largest_moments_within_atomic_spheres_μB": {"Co": 2.6, "O": 0.11}}, "structure": {"cell": {"a": 10.448, "b": 6.099, "c": 15.001, "beta": 90.26}, "sites": [["Co", "2a", 0, 0, 0], ["Co", "2b", 0, 0.4791, 0.5], ["Co", "4c", 0.0042, 0.5038, 0.1302], ["Co", "4c", 0.0838, 0.2469, 0.339], ["Co", "4c", 0.1584, 0.0043, 0.5415], ["Co", "4c", 0.1618, 0.4924, 0.6614], ["Co", "4c", 0.1685, 0.9866, 0.8015], ["Co", "4c", 0.2495, 0.249, 0.9996], ["Sb", "4c", 0.0856, 0.741, 0.3387], ["Sb", "4c", 0.1701, 0.0031, 0.1656], ["O", "4c", 0.0075, 0.511, 0.2637], ["O", "4c", 0.0171, 0.9813, 0.2526], ["O", "4c", 0.0686, 0.7358, 0.5874], ["O", "4c", 0.0755, 0.2613, 0.587], ["O", "4c", 0.0891, 0.2277, 0.0903], ["O", "4c", 0.0923, 0.7752, 0.0891], ["O", "4c", 0.1627, 0.5064, 0.4107], ["O", "4c", 0.1655, 0.9813, 0.4067], ["O", "4c", 0.1676, 0.9981, 0.9287], ["O", "4c", 0.1775, 0.4969, 0.9105], ["O", "4c", 0.2381, 0.7629, 0.2517], ["O", "4c", 0.2436, 0.2188, 0.2503]], "relaxed_in": "r²SCAN+U (U = 2.3 eV on Co)", "starting_structure": "a calculated one from the Materials Project"}, "ground_state": {"method": "r²SCAN+U", "program": "dft", "energy_above_hull_meV_per_atom": 0, "band_gap_eV": 1.2, "band_gap_with_spin_orbit_eV": 1.19, "magnetic_order": "ferrimagnetic"}, "notes_on_the_results": {"notes": ["The valence top is in the majority spin, and the conduction bottom in the other.", "Spin–orbit coupling doesn't change the gap in r²SCAN+U on this structure, and so is taken not to change HSE06's."]}, "run_times": {"this_property": ["HSE06 single point with band energies (42 atoms, 24 k-points, bands at 2 k-points, spin-polarised): 3.4 min on 32 vCPUs (AMD EPYC)."]}}